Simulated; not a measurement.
{"formula": "LiSn2As3", "space_group": "Cc", "property": "Bader charges", "method": {"name": "r²SCAN+rVV10, with Bader's analysis of the density", "program": "our DFT code", "known_error": "In our tests on over 100 crystals, our DFT code's and VASP's mean charges of an element differed by 0.01 e in the median, and by about 0.3 e at most, in perchlorates, where our DFT code's match a calculation with all the electrons."}, "notes": ["Sites are numbered by element in the order of the structure's list, and are given only where an element's atoms differ by 0.05 e or more.", "A Bader charge is not an oxidation state: in a salt it's usually smaller, and in an alloy it also counts how the atoms share the space.", "Our own script averages the atoms' charges, and gives any maximum of the density on a bond between two like atoms of a non-metal or metalloid to those atoms.", "The values leave out spin–orbit coupling."], "caution": "The crystal's structure or ground state is in some doubt; see the notes after the results.", "values": {"mean_charges_e": {"Li": 0.86, "Sn": 0.8, "As": -0.82}, "charges_of_unlike_sites_e": {"As1": -0.75, "As2": -0.77, "As3": -0.94}, "mean_basin_volumes_Å3": {"Li": 3.6, "Sn": 25.2, "As": 34.8}}, "structure": {"cell": {"a": 7.254, "b": 12.748, "c": 7.249, "beta": 108.88}, "sites": [["Li", "4a", 0, 0.0778, 0], ["Sn", "4a", 0.0069, 0.251, 0.5081], ["Sn", "4a", 0.03, 0.4165, 0.0096], ["As", "4a", 0.3695, 0.079, 0.1255], ["As", "4a", 0.3929, 0.2556, 0.6225], ["As", "4a", 0.4024, 0.417, 0.1415]], "relaxed_in": "r²SCAN+rVV10", "starting_structure": "a calculated one from the Alexandria database"}, "ground_state": {"method": "r²SCAN+rVV10", "program": "our DFT code", "energy_above_hull_meV_per_atom": 4, "magnetic_order": "none"}, "notes_on_the_results": {"notes": ["The remaining notes are on the crystal's structure and ground state.", "At its size, the gap in r²SCAN+rVV10 is typically 20 to 40% too narrow, by our tests, and can be under half the real one."]}, "run_times": {"this_property": ["Our DFT code, r²SCAN+rVV10 single point with Bader charges (12 atoms, 5×5×5 k-mesh): 26 s on 16 vCPUs (Intel Xeon)."]}}